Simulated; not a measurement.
{"kind": "the pinning of a ferroelectric domain wall by a point defect", "material": "Hf₀.₅Zr₀.₅O₂ (ordered, in planes that alternate along c)", "phase": "the polar orthorhombic phase (Pca2₁), with its long axis a, its polar and spacer layers of oxygen stacked along b, and its polar axis c. Its non-polar parent is taken as the cubic fluorite", "condition": "on its own relaxed lattice", "wall": "180° wall on (010), with the tetragonal pattern reversed and the polar layers in register, which is locally Pbca", "domains": "B is A under the operation (a,b,−c) about a cation's site of the cubic fluorite. The tetragonal pattern is the oxygen columns' alternating shift along a.", "route": "As the wall moves, the threefold oxygens pass through the cations' plane, into the next tetrahedron along c. A layer that is half switched shears towards the monoclinic phase, and isn't counted as a form of this wall.", "defect": "La in place of Hf paired with a vacancy of O, with a charge of +1", "site": "at (0, 0, 0) and (0.25, −0.25, −0.25) of the non-polar parent's cell. The oxygen's site has 3 cation neighbours in A and 3 in B", "method": "Plane-wave PAW DFT at 0 K, with no applied field and no zero-point energy, in our DFT code, whose builds are named with the runs below. The main method is r²SCAN+rVV10, on whose forces the structures were relaxed. The periodic cell has 168 sites and two walls, and is 35 Å long. Its vectors are held at the clean cell's, midway through a step. The defect repeats every 7.3 Å along the wall, one to 53 Å², and every energy is for that area. A uniform background balances its charge, with no correction. Its images make a charged sheet, whose field can attract a wall that is more polarisable than a domain. One wall was put at 4 places, 5.0 Å apart. At each, the defect began on its own site, wherever the switching had carried that, and its diffusion wasn't searched. Deep in a domain the defect lies 12.0 Å or more from either wall. Each time DFT relaxed it, the learned potential PET-MAD then relaxed 11 shaken copies, and DFT tried the lowest other forms that it found, and those from the wall's other places, if any. PET-MAD also relaxed up to 23 starts each time with one nearby oxygen moved by about 1 Å. DFT tried up to three low forms from those, and any like forms from the other places, short of a hop, which lowered 3 of the 6 structures, by up to 0.51 eV. Switching carries one part of the defect along, and a wall that leaves it behind wasn't calculated. A wall's stated distance leaves out any slide or lean of under a fifth of a step. At its lowest place, the host's moves and any empty site count from a clean cell whose wall lies only about there, which can shift them by 0.1 Å or more. A climbing elastic band joins each place to the next. It began on the clean wall's path, and on another too where PET-MAD found a lower one from other orders of the moving rows. The values in r²SCAN, PBEsol, LDA and HSE06 are single points on the main method's structures, stretched to each one's own lattice, which tend to agree better than separate relaxations would. Our DFT code's energies are on a shifted 2×2×1 k-mesh, at a cutoff of 540 eV (510 in HSE06). Its search for lower electronic states was on for each of those points, which were closed shells, without spin.", "numerical_checks": "For 55 cases in AlN, GaN and ZnO, a cell of 1.5 or 2 times the area, with longer columns, changed 54 bindings by 0.012 eV on average (7% of their mean size, and 0.15 eV at most, though some under 0.04 eV rose by half or more), and one by 0.22 eV, or 46% (GaN's N vacancy with a charge of +3, which took another form in the wider cell). But the barrier through the defect, less the clean wall's, fell in 46 of the 47 that have one, on average by about 100% of its mean size, and in nine enough to change its sign. For three defects in PbTiO₃, at 2.25 times the area, those two changes were 27% and 87%. For six at HfO₂'s Pbca wall, at twice the area, they were 7% and 104%, and for a charged vacancy the second changed sign. At another of HfO₂'s (010) walls three bindings fell by 8 to 38%, most for a charged vacancy that had held the wall partway through a step. So barriers, and such bindings, hold only for the cell that is named. Other walls of fluorites, and the niobates, hadn't been compared so. In 16 cases VASP's bindings on the same structures differed by 4% on average. Three times as many shaken copies changed none of 15 defects in AlN, HfO₂ and PbTiO₃ by over 1 meV, but shakes can miss a lower form altogether. Only fluorites can have had such starts, and the method says if they did. ", "series": ["The 180° wall on (010), with the tetragonal pattern reversed and the polar layers in register, which is locally Pbca, moving so that the threefold oxygens pass through the cations' plane, into the next tetrahedron along c, in Hf₀.₅Zr₀.₅O₂ (ordered, in planes that alternate along c), on its own relaxed lattice, with a defect at (0, 0, 0) and (0.25, −0.25, −0.25) of the non-polar parent's cell, in a supercell of 168 sites, changing the defect", "The 180° wall on (010), with the tetragonal pattern reversed and the polar layers in register, which is locally Pbca, moving so that the threefold oxygens pass through the cations' plane, into the next tetrahedron along c, with La in place of a cation paired with a vacancy of O, with a charge of +1, at (0, 0, 0) and (0.25, −0.25, −0.25) of the non-polar parent's cell, in a supercell of 168 sites, changing the crystal"], "lab_check": "No measured wall energy, barrier or binding energy was found for HfO₂ or ZrO₂, so these values are unchecked. Of the first twelve 180° walls calculated in Hf₀.₅Zr₀.₅O₂, the main method's lowest is the one that is locally Pbca, which is the one that has been imaged (PMC8814215). That is a weak test, since earlier calculations agree. A preprint's line scans find more La at two of HfO₂'s walls than in the domains (arXiv:2603.15041), and our mark, set beforehand, was that La paired with a vacancy binds by over 0.05 eV at more than half of the walls. It does so at four of the six that were calculated, one of them by only 0.07 eV, and the other two give no binding, since the vacancy hops. That too is weak, as it tests only a sign, and our rule for telling a hop was settled after those runs.", "doubts": ["Some of these results are doubtful; see the notes after them."], "frame": "The wall lies in the xy plane, with the domain A above it and B below, and a step moves it upwards, so that B grows. From the non-polar parent, A's cations are shifted against its anions towards +x, and B's towards −x, and at a 90° wall both towards +z as well. A row is a line of atoms along x.", "clean_wall's_barrier_eV": {"r²SCAN+rVV10": 0.743, "r²SCAN": 0.774, "PBEsol": 0.729, "LDA": 0.766, "HSE06": 0.849}, "barrier_of_the_step_through_the_defect_upwards_and_downwards_eV": {"r²SCAN+rVV10": [1.271, 1.513], "r²SCAN": [1.271, 1.523], "PBEsol": [1.234, 1.451], "LDA": [1.327, 1.59], "HSE06": [1.352, 1.65]}, "agreement": "The methods agree on the sign of the barrier of the step through the defect, as the mean of its two directions, less the clean wall's, and span 11% of the largest value.", "as_the_wall_passes": {"states": ["defect deep in A, after a hop", "wall 8.2 Å below the pair's middle", "top of band 1", "wall 3.2 Å below the pair's middle", "top of band 2", "wall 0.6 Å above the pair's middle, in a changed form", "top of band 3, after a hop", "wall 6.9 Å above the pair's middle, in a changed form", "defect deep in B, in a changed form"], "energies_eV": {"r²SCAN+rVV10": [0.0, 0.59, 1.322, 0.654, 1.925, 0.412, 1.161, 0.241, 0.196], "r²SCAN": [0.0, 0.578, 1.335, 0.625, 1.896, 0.374, 1.175, 0.256, 0.209], "PBEsol": [0.0, 0.552, 1.256, 0.592, 1.827, 0.375, 1.083, 0.219, 0.177], "LDA": [0.0, 0.595, 1.337, 0.656, 1.983, 0.393, 1.13, 0.202, 0.162], "HSE06": [0.0, 0.589, 1.413, 0.629, 1.981, 0.331, 1.239, 0.238, 0.188]}}, "in_r²SCAN+rVV10": {"clean_wall_energy_mJ_per_m2": -31, "single_domain": {"lattice_Å": {"a": 5.251, "b": 5.039, "c": 5.063}, "change_of_polarisation_as_the_wall_passes_by_Berry_phases_µC_per_cm2": 134.4}, "deep_in_A": {"note": "The defect has left its named site here."}, "deep_in_B": {"La in place of Hf": {"distances_to_the_nearest_counter_ions_Å": [2.35, 2.39, 2.41, 2.41, 2.47, 2.49, 2.51, 2.54], "Bader_charge": 2.15}, "a vacancy of O": {"distances_of_the_nearest_counter_ions_from_the_empty_site_Å": [2.1, 2.25, 2.33, 3.27]}, "from_the_first_part_to_the_second_Å": [-3.1, 0.6, -0.83], "furthest_move_of_a_host_atom": "O, by 1.53 Å"}, "at_the_lowest_of_the_wall's_places": {"La in place of Hf": {"distances_to_the_nearest_counter_ions_Å": [2.35, 2.39, 2.41, 2.42, 2.46, 2.49, 2.51, 2.54], "Bader_charge": 2.15}, "a vacancy of O": {"distances_of_the_nearest_counter_ions_from_the_empty_site_Å": [2.1, 2.25, 2.33, 3.26]}, "from_the_first_part_to_the_second_Å": [-3.1, 0.59, -0.82], "furthest_move_of_a_host_atom": "O, by 1.55 Å"}}, "from_the_last_filled_level_to_the_first_empty_one_on_the_k-mesh_deep_in_A_deep_in_B_and_at_the_lowest_place_eV": {"about": "The charged sheet bends the bands across this cell, which can narrow these by 1 eV or more, and in a squat cell its images can widen them. So they're neither the crystal's gap nor a lone defect's level.", "r²SCAN+rVV10": [4.1, 3.99, 3.99], "HSE06": [5.17, 5.08, 5.07], "with_the_walls_and_no_defect": {"r²SCAN+rVV10": 4.6, "HSE06": 5.72}}, "structure_in_r²SCAN+rVV10": {"about": "The atoms within 3.9 Å of the first-named part of the defect at the lowest of the wall's places, in Å from it.", "atoms": ["La 0.000 0.000 0.000", "O 1.465 -1.306 1.288", "O -1.126 -1.653 1.303", "O 1.293 1.666 -1.164", "O -1.257 1.287 1.612", "O -1.925 1.096 -1.078", "O 1.432 1.319 1.558", "O 1.307 -1.669 -1.344", "O -1.435 -1.551 -1.410", "Zr -2.358 -0.282 2.549", "Zr -2.426 2.587 0.168", "Zr -2.368 -0.149 -2.648", "Zr 2.752 2.336 0.210", "O -0.528 -0.797 3.510", "Hf -0.032 -2.591 -2.578", "Hf 0.204 -2.620 2.553", "Hf 0.154 2.654 2.576", "Zr -2.310 -2.915 0.210", "Zr 2.666 -0.228 2.608", "Zr 2.637 -2.664 0.168", "Zr 2.728 -0.256 -2.625", "Hf 0.277 2.805 -2.605", "O -1.022 1.225 -3.546"]}, "notes_on_the_results": {"doubts": ["Deep in B the defect shifted 2 of the rows beside it by over a third of a reversal.", "In 2 of the 9 states, which are marked below, an atom has entered the vacancy's cage of counter-ions or gone over halfway to its site, or lies over 1.8 Å off the clean wall's path, or the vacancy's layer has mostly reversed by the other route, which amounts to a hop with the wall a step from where it's said to be. Their energies include that hop, so no binding, barrier or difference between the domains is given that would rest on them.", "In 3 of the 6 relaxed structures, which are marked below, a host atom lies over 1 Å from its place in the clean cell, so the defect has changed its form there. Any value that rests on them includes that change, which in so narrow a cell can take in a whole layer of oxygen. Such a layer can be half reversed, so the wall's stated distances are then only nominal, a lower form at one place may have been refused as another's, and one step's barrier isn't like for like with other defects'.", "Band 3 has more humps than its images resolve, so a lower form or path may have been missed.", "Band 3 passes a form that lies at least 44 meV below both its ends (5% of its height), which the values leave out.", "Band 3 has a well on its way. Between its images the highest climbs, upwards and downwards, are 0.97 and 0.94 eV in r²SCAN+rVV10, while the other values count only its top and its ends."]}, "run_times": ["r²SCAN+rVV10 relaxation of the unit cell in our DFT code, with starts or steps proposed by the learned potential PET-MAD, and its Berry phases (12 atoms): 55 s on 8 vCPUs (AMD EPYC).", "r²SCAN+rVV10 relaxations and elastic bands of a clean wall in our DFT code, with starts or steps proposed by the learned potential PET-MAD (84 atoms): 2,424 s on 8 vCPUs (AMD EPYC).", "r²SCAN+rVV10 single points in our DFT code, with a search for lower electronic states (84 atoms): 437 s on 8 vCPUs (AMD EPYC).", "r²SCAN+rVV10 relaxations and elastic bands of the clean wall in the defect's cell, in our DFT code, with starts or steps proposed by the learned potential PET-MAD (168 atoms): 2,375 s on 16 vCPUs (AMD EPYC).", "r²SCAN+rVV10 relaxations of the defect with the wall at one place, in our DFT code, with starts or steps proposed by the learned potential PET-MAD, 6 runs (167 atoms): 263 to 564 s each on 16 vCPUs (AMD EPYC).", "r²SCAN+rVV10 relaxations in our DFT code, where the defect's forms at the wall's places differed, from each other's, 2 runs (167 atoms): 949 to 1,008 s each on 16 vCPUs (AMD EPYC, Intel Xeon).", "a search by the learned potential PET-MAD for forms of the defect with one anion moved far, and r²SCAN+rVV10 relaxations in our DFT code of any low ones, 6 runs (167 atoms): 362 to 559 s each on 16 vCPUs (AMD EPYC, Intel Xeon, Intel Xeon Platinum 8259CL).", "r²SCAN+rVV10 elastic bands of one step of the wall, in our DFT code, with starts or steps proposed by the learned potential PET-MAD, 3 runs (167 atoms): 2,005 to 3,692 s each on 16 vCPUs (Intel Xeon).", "r²SCAN+rVV10 single points in our DFT code, with a search for lower electronic states, 2 runs (167 to 168 atoms): 890 to 1,464 s each on 16 vCPUs (AMD EPYC).", "r²SCAN relaxation of the unit cell in our DFT code, with starts or steps proposed by the learned potential PET-MAD, and its Berry phases (12 atoms): 61 s on 8 vCPUs (AMD EPYC).", "r²SCAN single points in our DFT code, with a search for lower electronic states, 2 runs (167 to 168 atoms): 510 to 1,281 s each on 16 vCPUs (AMD EPYC).", "PBEsol relaxation of the unit cell in our DFT code, with starts or steps proposed by the learned potential PET-MAD, and its Berry phases (12 atoms): 62 s on 8 vCPUs (AMD EPYC).", "PBEsol single points in our DFT code, with a search for lower electronic states, 2 runs (167 to 168 atoms): 117 to 311 s each on 16 vCPUs (AMD EPYC, Intel Xeon).", "LDA relaxation of the unit cell in our DFT code, with starts or steps proposed by the learned potential PET-MAD, and its Berry phases (12 atoms): 55 s on 8 vCPUs (AMD EPYC).", "LDA single points in our DFT code, with a search for lower electronic states, 2 runs (167 to 168 atoms): 130 to 438 s each on 16 vCPUs (AMD EPYC).", "HSE06 relaxation of the unit cell in our DFT code, with starts or steps proposed by the learned potential PET-MAD (12 atoms): 60 s on 8 vCPUs (AMD EPYC).", "HSE06 single points in our DFT code, with a search for lower electronic states (168 atoms): 93 s on one H200.", "HSE06 single points in our DFT code, with a search for lower electronic states (167 atoms): 12,646 s on 16 vCPUs (Intel Xeon)."]}